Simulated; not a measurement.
{"formula": "Na2CrHf2S6", "space_group": "C2/m", "property": "refractive index and optical absorption", "method": {"name": "r²SCAN by independent particles, moved to HSE06's gap, without excitons, local fields, phonons or spin–orbit coupling", "program": "dft", "known_error": "We have no test on magnets, and in our tests on 54 other crystals with direct gaps over 1.2 eV, it missed the refractive index measured below the gap by 3% on average."}, "notes": ["HSE06 can open a false gap in a magnetic chalcogenide, pnictide or intermetallic compound of V, Cr, Fe, Co or Ni that is really a metal, or make a real gap far too wide: in one of our tests three times the measured one.", "The onsets share the error of HSE06's gap. In our tests on 44 magnetic insulators of 3d metals, HSE06 missed the measured gap, mostly an edge of absorption, by 0.7 eV on average, and was usually too wide.", "The remaining notes are on the crystal's structure and ground state.", "r²SCAN can choose the wrong magnetic order, or give one to a crystal that really has none.", "r²SCAN puts the magnetic metals Cr, Fe and Co too low in energy beside many of their compounds, so this crystal's energy above the hull may be too high."], "caution": "Some of these results are doubtful; see the notes after them.", "structure": {"cell": {"a": 6.323, "b": 11.081, "c": 7.015, "beta": 106.89}, "sites": [["Na", "4g", 0, 0.1627, 0], ["Cr", "2c", 0, 0, 0.5], ["Hf", "4h", 0, 0.3302, 0.5], ["S", "4i", 0.2583, 0, 0.2959], ["S", "8j", 0.2438, 0.17, 0.7168]], "relaxed_in": "r²SCAN", "starting_structure": "a calculated one from the Alexandria database"}, "values": {"refractive_index_at_long_wavelengths": 2.55, "electronic_permittivity": 6.5, "refractive_index_at_589_nm": 2.42, "refractive_index_at_589_nm_by_polarisation": {"at 24° from a": 2.52, "at 40° from c": 2.31, "along b": 2.56}, "birefringence_at_long_wavelengths": 0.567, "birefringence_at_589_nm": 0.255, "abbe_number": null, "onset_of_direct_absorption_at_1_per_μm_eV": 1.51, "onset_above_band_gap_eV": 0.1, "onset_of_direct_absorption_at_10_per_μm_eV": 1.67, "direct_absorption_at_589_nm_per_μm": 12, "efficiency_of_an_ideal_solar_cell_0.5_μm_thick_by_direct_absorption_percent": 27.5}, "ground_state": {"method": "r²SCAN", "program": "dft", "energy_above_hull_meV_per_atom": 7, "magnetic_order": "antiferromagnetic"}, "notes_on_the_results": {"notes": ["Every transition is moved up by 1.03 eV, which makes the least direct gap 1.41 eV, as in HSE06. That is also its band gap.", "The transition across r²SCAN's least direct gap is forbidden or nearly so: its Kane energy 2|p|²/m is under 0.01 eV. The first transition at that point whose mean Kane energy is 1 eV or more lies 2.21 eV higher.", "The polarisations' onsets lie close together: their spread, from where one reaches 1 per μm to where all do, is 0.05 eV.", "Up to 8 eV, the mean ε₂, smoothed by 0.1 eV, has peaks of 3.6 at 1.8 eV and 8.9 at 4.6 eV.", "Light of 589 nm lies above the direct gap, so the index there is the real part of a complex one, which we haven't tested and which can change fast with the wavelength. The mean index doesn't rise from 656 nm to 486, where it is 2.50 and 2.40, so it has no Abbe number.", "Sunlight (AM1.5G) offers 32.6 mA/cm² above the band gap of 1.41 eV, of which a film 500 nm thick on a mirror, with no reflection at its front, absorbs 27.1. With only the radiative loss of a perfect absorber with that gap, a film's efficiency would be 27.5%. That is as uncertain as the absorption near the edge.", "The shift exceeds the gap that it corrects, so the strength of the absorption near the edge is uncertain. Where that absorption is strong, the index is uncertain too, even at long wavelengths. In a magnet one shift for all transitions is crude, and those within an ion's own shell, which colour many such crystals, are missing.", "The remaining notes are on the crystal's structure and ground state.", "Without a U, the gap in r²SCAN of a compound with moments on an open d shell can be several times too narrow."]}, "run_times": {"this_property": ["HSE06 single point with band energies (22 atoms, 18 k-points, bands at 7 k-points, spin-polarised): 73 s on 16 vCPUs (Intel Xeon).", "r²SCAN single point with independent-particle optics (22 atoms, 256 k-points, 239 bands, k·p interpolation between the k-points, spin-polarised): 3.5 min on 16 vCPUs (Intel Xeon).", "r²SCAN single point with independent-particle optics (22 atoms, 256 k-points, 1 k-point for the optics, 57 empty bands, spin-polarised): 98 s on 16 vCPUs (Intel Xeon).", "Together these used 1.7 vCPU-hours."]}}